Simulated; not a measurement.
{"formula": "HfAs8O18", "space_group": "C2/c", "property": "point defect", "of": {"defect": "F on O's site", "site": ["O", "8f", 0.1955, 0.4354, 0.5558]}, "method": {"name": "r²SCAN supercell at one k-point, searched from several starting structures in PBEsol, corrected for its size, and set against HSE06's band edges", "program": "VASP 6.6.1, with our DFT code for the band edges and the permittivity, and pydefect 0.10.1 for the correction"}, "notes": ["The remaining notes are on the crystal's structure and ground state.", "The gap in r²SCAN is typically 20 to 30% too narrow, by our tests."], "caution": "Some of these results are doubtful; see the notes after them.", "values": {"host_band_gap_eV": 5.14, "stable_charges": [1, -1], "transition_levels": [{"charges": "+1/-1", "above_valence_band_eV": 2.73, "below_conduction_band_eV": 2.41}], "formation_energy_with_fermi_level_at_valence_band_top_eV": {"+1": -1.32, "0": 2.06, "-1": 4.14}, "formation_energy_with_fermi_level_in_mid_gap_eV": 1.25, "growth_for_these_energies": {"favours_the_defect": "most", "chemical_potentials_from_elements_at_0_K_eV": {"F": -2.57, "O": -1.1}, "in_equilibrium_with": ["solid As₂O₃ from the Materials Project", "solid AsO₂ from the Materials Project", "solid HfF₄ from the Materials Project"]}}, "structure": {"cell": {"a": 17.928, "b": 4.88, "c": 17.132, "beta": 98.29}, "sites": [["Hf", "4e", 0, 0.2089, 0.25], ["As", "8f", 0.0029, 0.284, 0.6007], ["As", "8f", 0.125, 0.3014, 0.4823], ["As", "8f", 0.1425, 0.2919, 0.7741], ["As", "8f", 0.1953, 0.3327, 0.1364], ["O", "8f", 0.0355, 0.0245, 0.8559], ["O", "8f", 0.0458, 0.4593, 0.1542], ["O", "8f", 0.0672, 0.1385, 0.5476], ["O", "8f", 0.0687, 0.3878, 0.9718], ["O", "8f", 0.0898, 0.4639, 0.3072], ["O", "8f", 0.0984, 0.0259, 0.7276], ["O", "8f", 0.1955, 0.4354, 0.5558], ["O", "8f", 0.2021, 0.1931, 0.8572], ["O", "8f", 0.206, 0.4108, 0.7153]], "relaxed_in": "r²SCAN", "starting_structure": "a guess, made by putting other elements into another crystal's structure, and relaxing or resizing it with learned potentials"}, "ground_state": {"method": "r²SCAN", "program": "our DFT code", "energy_above_hull_meV_per_atom": 0, "magnetic_order": "none"}, "notes_on_the_results": {"notes": ["Charges from +1 to −1 were calculated, in a supercell of 108 atoms whose images lie 9.3 Å apart. There, at one mean-value k-point, away from Γ, VASP relaxed 13 defect structures with PBEsol, and then, with r²SCAN, the best at each charge that the defect held. A relaxation stops, often at its first step in the second functional, once it is predicted to gain under 4 meV more in the first or 8 meV in the second, and that gain is counted. One that runs out of steps may have up to 50 meV left. The size correction (after Kumagai and Oba) uses a static permittivity of 8.6 to 10.4 by axis. Of three sites it is on the one that is lowest at a charge of +1, by 0.25 and 0.42 eV in PBEsol. Its other charges were started only there, and on another site its levels may differ. Of the nine sites that O has, only three were calculated.", "Aligned by the mean electrostatic potential, HSE06's valence-band top lies 0.56 eV below r²SCAN's, and its conduction-band bottom 0.51 eV above r²SCAN's, whose gap is 4.08 eV with the supercell's settings. These values leave out spin–orbit coupling, which hardly changes the ground state's gap. Unless it is said below, a deep level stays put while those edges move, so its depth changes by that edge's shift.", "The level (+1/−1) takes more than one electron at once (negative U), and there the charge 0 lies 0.64 eV higher.", "At a charge of +1, it has 1 As at 1.80 Å, where O had 2 As at 1.78 Å (of which 1 As is now 2.42 Å away). At a charge of −1, it has 1 As at 1.77 Å, where O had 2 As at 1.78 Å (of which 1 As is now 2.56 Å away), and 2 O atoms have moved 0.7 to 0.9 Å off their sites.", "F₂ and O₂ are taken as no richer than at 1000 K and 1 bar, and all else is at 0 K. With the Fermi level less than 1.32 eV above the valence-band top, or less than 1.00 eV below the conduction-band bottom, its energy is below zero, so it would form until it had pushed the Fermi level back.", "Only the nearest neighbours are listed, so longer bonds may be left out. HSE06 often makes so wide a gap too narrow, by a few tenths of an eV or, in the widest, by over 2 eV, so levels may lie further from one edge or both than is given, and one just inside the true gap may be missed. The edges' error also passes into the formation energies of charged states, and of those with a shallow or localised carrier."], "on_the_method": {"known_error": "Twenty donors' levels were 0.15 eV from measured ones on average, but the seven deeper than 0.1 eV were 0.4 off and the worst 1.4; formation energies were 0.5 eV off for Schottky and Frenkel pairs, nearly all in halides, and a like calculation of neutral oxygen vacancies was 0.8 eV off."}}, "run_times": {"this_property": ["Our DFT code, HSE06 single point with band energies (54 atoms, 15 k-points, bands at 5 k-points): 4.8 min on 32 vCPUs (AMD EPYC).", "Our DFT code, r²SCAN single point with band energies (54 atoms, 36 k-points, bands at 4 k-points): 12 s on 16 vCPUs (AMD EPYC).", "Our DFT code, r²SCAN DFPT Γ-point phonons, permittivity and Born charges with their ground state (54 atoms, 15 k-points, further k-points of its own for the field's response): 7.5 min on 16 vCPUs (Intel Xeon).", "pydefect, finite-size charge corrections, 12 runs: 2 to 3 s each on 4 vCPUs, summing to 29 s.", "Its runs, timed or not, include those on the perfect crystal, and any on an element, but not those behind its hull of competing phases."]}}